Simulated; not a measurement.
{"material": "amorphous Al₀.₉Si₀.₁O₁.₅₅ on GaAs", "family": "amorphous insulators on silicon, germanium and other cubic channels", "design": {"channel": "GaAs", "host": "Al", "guest": "Si", "share": 0.1, "nitrogen": 0}, "what": "one periodic stack of amorphous Al₀.₉Si₀.₁O₁.₅₅ and GaAs(001), with two interfaces", "formula": "Al54Ga48As40O105Si6", "method": "A stack is periodic, with two abrupt interfaces on GaAs(001), and has no native oxide, interlayer, hydrogen or fixed charge. Both of the channel's faces end in Ga. The insulator has just enough extra anions to take the electrons of the faces' cut bonds. The insulator was melted and quenched between the faces by the learned potential PET-MAD, with every mass set to 25 u, under restraints that keep the channel whole, its back bonds free of anions, the anions apart and the film unpolarised. Then r²SCAN relaxed it for up to about eight steps at one k-point, with the channel's inner planes held, and lined up the two sides by the potentials at their atoms. The insulator's edges are medians over 6 cells of the glass alone, which PET-MAD quenched and r²SCAN relaxed. They are from PBE0 with 1/ε∞ of exact exchange, in one snapshot of PET-MAD's zero-point and 300 K vibrations. The channel's edges are HSE06's at r²SCAN's lattice, with the valence edge raised as spin–orbit coupling raises r²SCAN's. The code is our DFT code, but for the channel's lattice and spin–orbit shift and the glass's ε∞, which are VASP's.", "check_against_measurements": {"summary": "This method failed its check, against internal photoemission from one group on 12 channels and photoemission from seven groups on silicon. Between channels, a change in the insulator's conduction edge over the channel's valence edge was 0.68 eV off (root mean square), where 0.5 was allowed and predicting no change gives 0.70. A change of insulator was 0.69 eV off for electrons, against 0.64, and 0.87 for holes, against 0.92. Without silica, both were about twice as far off as predicting no change. Against internal photoemission, the conduction edges of insulators other than silica lay 0.5 eV too low on silicon, on average, and 0.5 eV too high on germanium. Barriers for holes were 0.7 eV too high on average, and Al₂O₃'s and HfO₂'s on silicon 0.9 to 2.3 eV too high. Nine of the alloy channels weren't compared, SiGe among them. The channel's gap, which the barrier for electrons subtracts, is unchecked, as are the density, the permittivity and the bonds.", "properties": {}}, "caveats": ["The potential feels no long-range field, and it sets where the ions near the interface end up, and so the interface's dipole. Melting eight pairs again in r²SCAN moved their mean barriers by up to 0.7 eV, and the standard errors leave that out.", "A stack has a gap if r²SCAN gives it over 0.3 eV at its one k-point. The others are averaged in, and the mean is unsound if they are the majority.", "By our own rule, a cell is partly crystallised if its cations' strongest Bragg peak is over half a perfect crystal's. Glassy ones have 0.15 to 0.4 of it, and some lie between.", "The hybrid's gaps of these glasses can miss those of real films by about 2 eV either way. Silica's is 9.9 eV against a measured 8.9 (Afanas'ev and Stesmans, 2000)."], "against_photoemission": "This very pair wasn't compared. In the check's Al₂O₃ on GaAs, the insulator's conduction edge over the channel's valence edge is 0.12 eV below one group's measured value, and the barrier for holes is 1.19 eV above what follows from that group's gap of the insulator. This design may miss by another amount.", "this_stack": {"electron_barrier_ev": 1.472, "hole_barrier_ev": 4.797, "r2scan_gap_at_one_k_point_ev": 1.506}, "mean_of_all_stacks": {"electron_barrier_ev": 2.33, "hole_barrier_ev": 3.939, "percent_with_a_gap": 100.0}, "partly_crystallised": false, "strongest_bragg_peak_of_the_cations": 0.182, "mean_atom_of_the_channel_faces": {"bonds_to_insulator_anions": 2.188, "bonds_to_insulator_cations": 0.312, "bonds_along_the_face": 0.0, "share_with_under_four_bonds": 0.125}, "largest_force_left_ev_angstrom": 0.087, "quench_ps": 13.8, "structure_from_learned_potential": {"lattice_angstrom": [[11.336, 0.0, 0.0], [0.0, 11.336, 0.0], [0.0, 0.0, 31.18]], "sites_fractional": [["Ga", 0.9899, 0.0241, 0.4432], ["Ga", 0.2324, 0.1742, 0.4725], ["Ga", 0.0373, 0.5014, 0.4337], ["Ga", 0.2048, 0.7537, 0.4555], ["Ga", 0.4543, 0.9391, 0.449], ["Ga", 0.734, 0.2214, 0.4588], ["Ga", 0.5101, 0.526, 0.4501], ["Ga", 0.7579, 0.7161, 0.4598], ["As", 0.1587, 0.3535, 0.4036], ["As", 0.3689, 0.1133, 0.4144], ["As", 0.1167, 0.8851, 0.404], ["As", 0.3619, 0.6342, 0.4104], ["As", 0.6251, 0.3731, 0.4137], ["As", 0.8621, 0.1429, 0.4027], ["As", 0.6332, 0.861, 0.415], ["As", 0.8759, 0.6169, 0.4053], ["Ga", 0.0066, 0.2584, 0.3617], ["Ga", 0.2504, 0.9999, 0.3619], ["Ga", 0.9967, 0.7509, 0.3619], ["Ga", 0.2558, 0.5018, 0.3619], ["Ga", 0.5005, 0.2524, 0.3661], ["Ga", 0.745, 0.9976, 0.3647], ["Ga", 0.5, 0.7472, 0.3653], ["Ga", 0.745, 0.493, 0.3631], ["As", 0.125, 0.125, 0.3181], ["As", 0.375, 0.375, 0.3181], ["As", 0.125, 0.625, 0.3181], ["As", 0.375, 0.875, 0.3181], ["As", 0.625, 0.125, 0.3181], ["As", 0.875, 0.375, 0.3181], ["As", 0.625, 0.625, 0.3181], ["As", 0.875, 0.875, 0.3181], ["Ga", 0.0, 0.0, 0.2727], ["Ga", 0.25, 0.25, 0.2727], ["Ga", 0.0, 0.5, 0.2727], ["Ga", 0.25, 0.75, 0.2727], ["Ga", 0.5, 0.0, 0.2727], ["Ga", 0.75, 0.25, 0.2727], ["Ga", 0.5, 0.5, 0.2727], ["Ga", 0.75, 0.75, 0.2727], ["As", 0.125, 0.375, 0.2272], ["As", 0.375, 0.125, 0.2272], ["As", 0.125, 0.875, 0.2272], ["As", 0.375, 0.625, 0.2272], ["As", 0.625, 0.375, 0.2272], ["As", 0.875, 0.125, 0.2272], ["As", 0.625, 0.875, 0.2272], ["As", 0.875, 0.625, 0.2272], ["Ga", 0.0, 0.25, 0.1818], ["Ga", 0.25, 0.0, 0.1818], ["Ga", 0.0, 0.75, 0.1818], ["Ga", 0.25, 0.5, 0.1818], ["Ga", 0.5, 0.25, 0.1818], ["Ga", 0.75, 0.0, 0.1818], ["Ga", 0.5, 0.75, 0.1818], ["Ga", 0.75, 0.5, 0.1818], ["As", 0.125, 0.125, 0.1363], ["As", 0.375, 0.375, 0.1363], ["As", 0.125, 0.625, 0.1363], ["As", 0.375, 0.875, 0.1363], ["As", 0.625, 0.125, 0.1363], ["As", 0.875, 0.375, 0.1363], ["As", 0.625, 0.625, 0.1363], ["As", 0.875, 0.875, 0.1363], ["Ga", 0.9944, 0.0039, 0.0925], ["Ga", 0.2548, 0.2501, 0.0921], ["Ga", 0.9965, 0.506, 0.0878], ["Ga", 0.2481, 0.7516, 0.0923], ["Ga", 0.5043, 0.9991, 0.0906], ["Ga", 0.7468, 0.2536, 0.0878], ["Ga", 0.4971, 0.4997, 0.0897], ["Ga", 0.7544, 0.7487, 0.0883], ["As", 0.1446, 0.3877, 0.0493], ["As", 0.38, 0.1295, 0.0454], ["As", 0.1219, 0.8806, 0.0505], ["As", 0.3665, 0.6266, 0.0467], ["As", 0.6146, 0.3746, 0.0397], ["As", 0.8812, 0.1297, 0.0439], ["As", 0.646, 0.8949, 0.0455], ["As", 0.8722, 0.626, 0.0331], ["Ga", 0.0421, 0.2426, 0.0088], ["Ga", 0.2329, 0.0189, 0.0073], ["Ga", 0.002, 0.7817, 0.9972], ["Ga", 0.2686, 0.49, 0.9903], ["Ga", 0.4649, 0.2675, 0.9918], ["Ga", 0.8002, 0.0026, 0.9867], ["Ga", 0.5242, 0.7453, 0.0183], ["Ga", 0.7, 0.5027, 0.9837], ["O", 0.4201, 0.6063, 0.7408], ["O", 0.7033, 0.9342, 0.9475], ["O", 0.2597, 0.8807, 0.6626], ["Al", 0.4079, 0.8644, 0.6843], ["O", 0.0405, 0.3911, 0.7236], ["Al", 0.1962, 0.5312, 0.8253], ["Al", 0.2609, 0.7819, 0.6192], ["Al", 0.1594, 0.973, 0.6884], ["O", 0.8435, 0.6753, 0.6038], ["O", 0.9309, 0.5675, 0.7537], ["Al", 0.8533, 0.6119, 0.5545], ["O", 0.7349, 0.8517, 0.8382], ["O", 0.1188, 0.6162, 0.4692], ["Al", 0.3656, 0.4095, 0.5382], ["O", 0.8357, 0.2844, 0.5032], ["Al", 0.982, 0.1312, 0.64], ["O", 0.8525, 0.1518, 0.821], ["O", 0.6825, 0.0206, 0.5715], ["Al", 0.3729, 0.7592, 0.8547], ["Al", 0.5234, 0.1689, 0.8003], ["Si", 0.3336, 0.1392, 0.5514], ["O", 0.1162, 0.8303, 0.5082], ["O", 0.0807, 0.4499, 0.6285], ["O", 0.4694, 0.4049, 0.8719], ["O", 0.3864, 0.7061, 0.651], ["Al", 0.9569, 0.838, 0.5129], ["O", 0.9352, 0.9127, 0.9676], ["Al", 0.1469, 0.2975, 0.8032], ["Al", 0.7515, 0.0248, 0.907], ["Al", 0.274, 0.9253, 0.9172], ["O", 0.104, 0.1678, 0.8232], ["Si", 0.4785, 0.368, 0.6349], ["Al", 0.9942, 0.2732, 0.505], ["O", 0.0471, 0.2839, 0.5563], ["O", 0.2511, 0.2318, 0.9018], ["Al", 0.3716, 0.5832, 0.6881], ["O", 0.2512, 0.8047, 0.811], ["O", 0.1258, 0.6008, 0.871], ["Al", 0.7601, 0.3539, 0.5485], ["O", 0.819, 0.7476, 0.6963], ["O", 0.9869, 0.2006, 0.896], ["O", 0.7985, 0.1404, 0.9431], ["Al", 0.608, 0.131, 0.5379], ["O", 0.3389, 0.8525, 0.4793], ["O", 0.6226, 0.6326, 0.4776], ["O", 0.6364, 0.1153, 0.4832], ["O", 0.8661, 0.2192, 0.6678], ["Al", 0.1272, 0.1625, 0.9214], ["Al", 0.8687, 0.2746, 0.9298], ["O", 0.4369, 0.1884, 0.8462], ["O", 0.891, 0.0977, 0.5971], ["O", 0.3212, 0.2597, 0.5193], ["O", 0.0322, 0.9649, 0.8166], ["O", 0.3451, 0.6101, 0.825], ["Al", 0.4834, 0.5427, 0.8451], ["Al", 0.6045, 0.9233, 0.836], ["O", 0.7295, 0.0178, 0.7207], ["O", 0.7016, 0.2569, 0.7269], ["O", 0.4689, 0.1875, 0.7462], ["Al", 0.9803, 0.1086, 0.8498], ["Al", 0.7709, 0.7523, 0.6417], ["O", 0.3625, 0.3723, 0.9715], ["O", 0.0111, 0.3246, 0.9573], ["Al", 0.0738, 0.2479, 0.7155], ["O", 0.2228, 0.5427, 0.6862], ["O", 0.6398, 0.2698, 0.5554], ["O", 0.5936, 0.4722, 0.936], ["O", 0.2672, 0.0921, 0.692], ["O", 0.8598, 0.7088, 0.5087], ["Al", 0.9818, 0.9964, 0.7625], ["Al", 0.1975, 0.6613, 0.9278], ["O", 0.9695, 0.7821, 0.8705], ["Al", 0.768, 0.272, 0.8322], ["O", 0.4846, 0.971, 0.7158], ["O", 0.9078, 0.588, 0.8348], ["O", 0.3872, 0.2831, 0.6592], ["O", 0.7564, 0.9061, 0.6288], ["Si", 0.9242, 0.4913, 0.798], ["O", 0.3922, 0.9804, 0.8884], ["O", 0.0869, 0.7689, 0.9439], ["Al", 0.6128, 0.9909, 0.6243], ["O", 0.3007, 0.8476, 0.5732], ["O", 0.8255, 0.4159, 0.9594], ["Al", 0.5792, 0.0973, 0.7114], ["Al", 0.5202, 0.7227, 0.6187], ["O", 0.6284, 0.3695, 0.6427], ["Al", 0.1872, 0.9388, 0.7957], ["O", 0.1185, 0.9432, 0.7424], ["Al", 0.2509, 0.8959, 0.5252], ["O", 0.2728, 0.778, 0.897], ["O", 0.127, 0.5421, 0.9619], ["O", 0.6227, 0.0448, 0.8739], ["O", 0.1815, 0.5941, 0.7707], ["Al", 0.0014, 0.4024, 0.5855], ["O", 0.2704, 0.1498, 0.5965], ["O", 0.0527, 0.4294, 0.8086], ["O", 0.5137, 0.8747, 0.6359], ["O", 0.3366, 0.5978, 0.9458], ["O", 0.4375, 0.3905, 0.5871], ["Si", 0.1206, 0.5711, 0.648], ["O", 0.8719, 0.8886, 0.7711], ["O", 0.3085, 0.9273, 0.9702], ["O", 0.4889, 0.6593, 0.8829], ["Al", 0.6752, 0.3803, 0.7629], ["Al", 0.3448, 0.3034, 0.8683], ["O", 0.895, 0.9851, 0.8806], ["O", 0.0325, 0.4128, 0.4843], ["O", 0.5207, 0.2186, 0.9302], ["O", 0.4758, 0.4949, 0.663], ["Al", 0.4914, 0.5968, 0.9357], ["O", 0.1567, 0.6737, 0.6166], ["O", 0.0258, 0.6156, 0.685], ["O", 0.2594, 0.3839, 0.8288], ["O", 0.4816, 0.478, 0.5077], ["Al", 0.0077, 0.8937, 0.9163], ["O", 0.8496, 0.3664, 0.5961], ["Al", 0.2625, 0.1965, 0.6483], ["O", 0.8013, 0.4888, 0.6727], ["Si", 0.8205, 0.9802, 0.5867], ["O", 0.1348, 0.1325, 0.9784], ["Al", 0.8837, 0.8778, 0.834], ["O", 0.1058, 0.2224, 0.6595], ["O", 0.8147, 0.3966, 0.7954], ["O", 0.5859, 0.5379, 0.8047], ["O", 0.8993, 0.8943, 0.5597], ["O", 0.2422, 0.494, 0.5368], ["O", 0.0309, 0.9994, 0.6616], ["O", 0.739, 0.31, 0.8857], ["O", 0.6367, 0.6649, 0.6507], ["O", 0.5946, 0.1119, 0.6561], ["Al", 0.7876, 0.3435, 0.6474], ["Al", 0.8134, 0.1542, 0.7167], ["Al", 0.5906, 0.3445, 0.9054], ["O", 0.5635, 0.0197, 0.7924], ["Al", 0.3079, 0.6945, 0.7725], ["O", 0.4779, 0.8332, 0.8201], ["O", 0.9018, 0.9162, 0.4702], ["O", 0.1306, 0.9966, 0.9061], ["Al", 0.1088, 0.5224, 0.5156], ["Al", 0.4827, 0.0999, 0.8931], ["O", 0.2018, 0.2451, 0.7513], ["Si", 0.9823, 0.6381, 0.8756], ["Al", 0.6396, 0.5152, 0.6713], ["Al", 0.5731, 0.6249, 0.7587], ["O", 0.4653, 0.0906, 0.5527], ["O", 0.3587, 0.8122, 0.7376], ["Al", 0.0941, 0.5316, 0.7296], ["O", 0.316, 0.0229, 0.7806], ["O", 0.9893, 0.5342, 0.5529], ["O", 0.5398, 0.6711, 0.5684], ["O", 0.7324, 0.5103, 0.5422], ["Al", 0.8778, 0.6011, 0.7016], ["O", 0.9622, 0.1369, 0.7367], ["O", 0.5867, 0.6536, 0.9759], ["O", 0.0668, 0.1566, 0.4753], ["O", 0.6406, 0.5049, 0.7287], ["Al", 0.4439, 0.9211, 0.7706], ["Al", 0.5907, 0.5756, 0.5305], ["O", 0.6299, 0.7664, 0.7491], ["Al", 0.3183, 0.1408, 0.7427], ["O", 0.6294, 0.2814, 0.8052], ["Al", 0.7519, 0.8556, 0.7364], ["Al", 0.9777, 0.4813, 0.9577], ["O", 0.9325, 0.5809, 0.9177], ["O", 0.2549, 0.0531, 0.5189]]}, "structure_after_r2scan": {"lattice_angstrom": [[11.336, 0.0, 0.0], [0.0, 11.336, 0.0], [0.0, 0.0, 31.18]], "sites_fractional": [["Ga", 0.9917, 0.0213, 0.4449], ["Ga", 0.2351, 0.1731, 0.4733], ["Ga", 0.039, 0.4987, 0.4349], ["Ga", 0.2095, 0.7491, 0.4554], ["Ga", 0.4541, 0.9341, 0.4493], ["Ga", 0.7354, 0.2202, 0.4596], ["Ga", 0.5126, 0.5246, 0.4513], ["Ga", 0.7589, 0.7148, 0.4609], ["As", 0.1603, 0.3522, 0.4042], ["As", 0.3704, 0.1097, 0.4157], ["As", 0.1178, 0.883, 0.4055], ["As", 0.3647, 0.6316, 0.4109], ["As", 0.626, 0.372, 0.4145], ["As", 0.8643, 0.1407, 0.4038], ["As", 0.6339, 0.8598, 0.4158], ["As", 0.8777, 0.6151, 0.4067], ["Ga", 0.0067, 0.2582, 0.3621], ["Ga", 0.25, 0.9993, 0.3624], ["Ga", 0.9968, 0.7503, 0.3623], ["Ga", 0.2557, 0.5014, 0.3619], ["Ga", 0.5002, 0.2513, 0.3664], ["Ga", 0.7451, 0.9972, 0.3649], ["Ga", 0.5005, 0.7475, 0.3652], ["Ga", 0.7455, 0.4929, 0.3634], ["As", 0.125, 0.125, 0.3181], ["As", 0.375, 0.375, 0.3181], ["As", 0.125, 0.625, 0.3181], ["As", 0.375, 0.875, 0.3181], ["As", 0.625, 0.125, 0.3181], ["As", 0.875, 0.375, 0.3181], ["As", 0.625, 0.625, 0.3181], ["As", 0.875, 0.875, 0.3181], ["Ga", 0.0, 0.0, 0.2727], ["Ga", 0.25, 0.25, 0.2727], ["Ga", 0.0, 0.5, 0.2727], ["Ga", 0.25, 0.75, 0.2727], ["Ga", 0.5, 0.0, 0.2727], ["Ga", 0.75, 0.25, 0.2727], ["Ga", 0.5, 0.5, 0.2727], ["Ga", 0.75, 0.75, 0.2727], ["As", 0.125, 0.375, 0.2272], ["As", 0.375, 0.125, 0.2272], ["As", 0.125, 0.875, 0.2272], ["As", 0.375, 0.625, 0.2272], ["As", 0.625, 0.375, 0.2272], ["As", 0.875, 0.125, 0.2272], ["As", 0.625, 0.875, 0.2272], ["As", 0.875, 0.625, 0.2272], ["Ga", 0.0, 0.25, 0.1818], ["Ga", 0.25, 0.0, 0.1818], ["Ga", 0.0, 0.75, 0.1818], ["Ga", 0.25, 0.5, 0.1818], ["Ga", 0.5, 0.25, 0.1818], ["Ga", 0.75, 0.0, 0.1818], ["Ga", 0.5, 0.75, 0.1818], ["Ga", 0.75, 0.5, 0.1818], ["As", 0.125, 0.125, 0.1363], ["As", 0.375, 0.375, 0.1363], ["As", 0.125, 0.625, 0.1363], ["As", 0.375, 0.875, 0.1363], ["As", 0.625, 0.125, 0.1363], ["As", 0.875, 0.375, 0.1363], ["As", 0.625, 0.625, 0.1363], ["As", 0.875, 0.875, 0.1363], ["Ga", 0.9936, 0.004, 0.0927], ["Ga", 0.2538, 0.2506, 0.0924], ["Ga", 0.9941, 0.5065, 0.088], ["Ga", 0.2474, 0.7518, 0.093], ["Ga", 0.5032, 0.0003, 0.0909], ["Ga", 0.7468, 0.2533, 0.0883], ["Ga", 0.4976, 0.4997, 0.0897], ["Ga", 0.7522, 0.7501, 0.0886], ["As", 0.1421, 0.3886, 0.0498], ["As", 0.378, 0.1281, 0.0458], ["As", 0.1195, 0.8776, 0.0512], ["As", 0.3648, 0.6269, 0.0474], ["As", 0.6159, 0.3734, 0.0404], ["As", 0.8787, 0.1283, 0.0441], ["As", 0.6432, 0.896, 0.0456], ["As", 0.8677, 0.6265, 0.0341], ["Ga", 0.0409, 0.2395, 0.0108], ["Ga", 0.231, 0.0146, 0.0085], ["Ga", 0.9996, 0.7781, 0.9982], ["Ga", 0.2681, 0.4904, 0.9921], ["Ga", 0.4658, 0.267, 0.9941], ["Ga", 0.7947, 0.9958, 0.9884], ["Ga", 0.5193, 0.7481, 0.0182], ["Ga", 0.7049, 0.5027, 0.9852], ["O", 0.4196, 0.6006, 0.7421], ["O", 0.7004, 0.9275, 0.948], ["O", 0.2613, 0.8771, 0.6641], ["Al", 0.4094, 0.8637, 0.6861], ["O", 0.0398, 0.3858, 0.7255], ["Al", 0.1948, 0.5278, 0.826], ["Al", 0.263, 0.779, 0.6203], ["Al", 0.1588, 0.9685, 0.6893], ["O", 0.8444, 0.6673, 0.6059], ["O", 0.9292, 0.5628, 0.7545], ["Al", 0.8556, 0.6088, 0.5556], ["O", 0.7317, 0.8504, 0.8405], ["O", 0.1215, 0.6142, 0.4705], ["Al", 0.3678, 0.4058, 0.5394], ["O", 0.8385, 0.2819, 0.5045], ["Al", 0.982, 0.1284, 0.6408], ["O", 0.8501, 0.1464, 0.8226], ["O", 0.6825, 0.0159, 0.5728], ["Al", 0.3702, 0.7552, 0.856], ["Al", 0.5191, 0.167, 0.8024], ["Si", 0.3348, 0.1353, 0.5532], ["O", 0.1171, 0.828, 0.5104], ["O", 0.0857, 0.4455, 0.6294], ["O", 0.4659, 0.4039, 0.8746], ["O", 0.3865, 0.7007, 0.6519], ["Al", 0.9587, 0.8358, 0.5146], ["O", 0.932, 0.9088, 0.9692], ["Al", 0.1445, 0.2935, 0.8048], ["Al", 0.7499, 0.0196, 0.9082], ["Al", 0.271, 0.9242, 0.9189], ["O", 0.1028, 0.165, 0.8259], ["Si", 0.4789, 0.3627, 0.6365], ["Al", 0.9972, 0.2701, 0.506], ["O", 0.0479, 0.2789, 0.5579], ["O", 0.2465, 0.2353, 0.9048], ["Al", 0.372, 0.579, 0.6891], ["O", 0.2497, 0.8, 0.8117], ["O", 0.1239, 0.5975, 0.8714], ["Al", 0.7638, 0.3508, 0.5493], ["O", 0.82, 0.7422, 0.6973], ["O", 0.9808, 0.1964, 0.897], ["O", 0.795, 0.1346, 0.9449], ["Al", 0.6094, 0.1301, 0.54], ["O", 0.3407, 0.8477, 0.4803], ["O", 0.6244, 0.6306, 0.4792], ["O", 0.6361, 0.1181, 0.4854], ["O", 0.8649, 0.2168, 0.6696], ["Al", 0.121, 0.1678, 0.9243], ["Al", 0.8653, 0.268, 0.931], ["O", 0.4335, 0.1872, 0.8485], ["O", 0.8877, 0.0938, 0.5993], ["O", 0.3242, 0.2559, 0.5215], ["O", 0.0312, 0.9609, 0.8176], ["O", 0.3435, 0.6066, 0.8264], ["Al", 0.4817, 0.5405, 0.8471], ["Al", 0.6016, 0.9218, 0.8377], ["O", 0.7314, 0.0071, 0.7215], ["O", 0.6932, 0.2378, 0.7295], ["O", 0.4637, 0.1867, 0.7489], ["Al", 0.9788, 0.1037, 0.8511], ["Al", 0.7709, 0.7472, 0.6427], ["O", 0.3673, 0.3758, 0.9744], ["O", 0.0167, 0.3159, 0.957], ["Al", 0.0713, 0.2425, 0.7169], ["O", 0.2231, 0.539, 0.6877], ["O", 0.6459, 0.266, 0.5595], ["O", 0.5975, 0.4714, 0.9375], ["O", 0.2645, 0.0889, 0.6936], ["O", 0.8609, 0.7067, 0.5105], ["Al", 0.9796, 0.9885, 0.7633], ["Al", 0.1961, 0.6596, 0.9288], ["O", 0.9662, 0.7771, 0.8718], ["Al", 0.7665, 0.2669, 0.834], ["O", 0.4827, 0.9716, 0.718], ["O", 0.9047, 0.5829, 0.8354], ["O", 0.3865, 0.2787, 0.661], ["O", 0.7551, 0.9006, 0.63], ["Si", 0.9219, 0.486, 0.7985], ["O", 0.3904, 0.9816, 0.8918], ["O", 0.0842, 0.7654, 0.945], ["Al", 0.6119, 0.9881, 0.6255], ["O", 0.305, 0.8427, 0.5743], ["O", 0.8305, 0.4087, 0.9619], ["Al", 0.58, 0.0982, 0.7137], ["Al", 0.5203, 0.719, 0.6202], ["O", 0.6287, 0.3639, 0.6449], ["Al", 0.1848, 0.9335, 0.7967], ["O", 0.1169, 0.9369, 0.7433], ["Al", 0.2531, 0.8912, 0.5262], ["O", 0.2702, 0.7772, 0.8979], ["O", 0.1257, 0.5388, 0.9626], ["O", 0.6212, 0.0437, 0.8755], ["O", 0.1804, 0.59, 0.7717], ["Al", 0.0052, 0.3999, 0.5862], ["O", 0.2685, 0.1438, 0.5981], ["O", 0.0502, 0.4252, 0.81], ["O", 0.5143, 0.8707, 0.6383], ["O", 0.3349, 0.5969, 0.9469], ["O", 0.4379, 0.3866, 0.5888], ["Si", 0.1219, 0.5676, 0.649], ["O", 0.8711, 0.8797, 0.7731], ["O", 0.3053, 0.919, 0.9722], ["O", 0.4864, 0.6567, 0.8847], ["Al", 0.6735, 0.3692, 0.7635], ["Al", 0.3414, 0.3021, 0.8704], ["O", 0.8935, 0.9803, 0.8821], ["O", 0.036, 0.4101, 0.4859], ["O", 0.52, 0.2177, 0.932], ["O", 0.476, 0.4895, 0.6646], ["Al", 0.4907, 0.5935, 0.9375], ["O", 0.1566, 0.673, 0.6188], ["O", 0.0258, 0.609, 0.686], ["O", 0.2571, 0.3807, 0.8301], ["O", 0.4835, 0.4749, 0.5092], ["Al", 0.0056, 0.8914, 0.918], ["O", 0.8532, 0.3654, 0.5972], ["Al", 0.2612, 0.193, 0.6496], ["O", 0.8003, 0.4823, 0.6745], ["Si", 0.8199, 0.9751, 0.5881], ["O", 0.1332, 0.1292, 0.9808], ["Al", 0.8807, 0.8729, 0.8355], ["O", 0.1044, 0.2191, 0.661], ["O", 0.8133, 0.3899, 0.7958], ["O", 0.5837, 0.535, 0.8069], ["O", 0.9021, 0.8893, 0.5625], ["O", 0.243, 0.4888, 0.5393], ["O", 0.0303, 0.9971, 0.6628], ["O", 0.738, 0.3067, 0.8875], ["O", 0.6361, 0.6604, 0.6529], ["O", 0.5955, 0.1071, 0.6581], ["Al", 0.7881, 0.3397, 0.6472], ["Al", 0.8123, 0.1437, 0.7169], ["Al", 0.5896, 0.3435, 0.9072], ["O", 0.5601, 0.0183, 0.7943], ["Al", 0.3078, 0.6904, 0.7733], ["O", 0.4746, 0.8328, 0.8223], ["O", 0.9014, 0.9187, 0.4737], ["O", 0.1271, 0.9956, 0.9087], ["Al", 0.1119, 0.5207, 0.5165], ["Al", 0.4823, 0.0995, 0.8951], ["O", 0.1982, 0.2394, 0.7533], ["Si", 0.9802, 0.6333, 0.8759], ["Al", 0.6392, 0.5101, 0.6729], ["Al", 0.5732, 0.6173, 0.7602], ["O", 0.468, 0.0907, 0.5575], ["O", 0.3606, 0.8085, 0.7389], ["Al", 0.0942, 0.5261, 0.7305], ["O", 0.3125, 0.0192, 0.7823], ["O", 0.9925, 0.5321, 0.5543], ["O", 0.5452, 0.6675, 0.5703], ["O", 0.7349, 0.5069, 0.5435], ["Al", 0.878, 0.5959, 0.7021], ["O", 0.9605, 0.1302, 0.7381], ["O", 0.5834, 0.6518, 0.9781], ["O", 0.0703, 0.1532, 0.4773], ["O", 0.6383, 0.4943, 0.7304], ["Al", 0.4411, 0.9196, 0.7722], ["Al", 0.5933, 0.5723, 0.5316], ["O", 0.6313, 0.7579, 0.7506], ["Al", 0.3155, 0.1371, 0.7443], ["O", 0.6272, 0.2777, 0.8075], ["Al", 0.7518, 0.848, 0.7375], ["Al", 0.982, 0.472, 0.9562], ["O", 0.9317, 0.573, 0.9178], ["O", 0.2606, 0.0483, 0.5202]]}, "definitions": "The barrier for holes is the channel's valence edge less the insulator's, and that for electrons is the insulator's conduction edge less the channel's. By our own rule, the glass's valence edge passes over one filled level for every 20 anions, which in oxides usually puts it 0.2 to 0.7 eV under the highest, and with nitrogen can put it further. Its conduction edge passes over up to as many empty levels that are spread over fewer than ten atoms.", "run_times": ["r²SCAN and HSE06 on the channel's crystal in our DFT code (8 atoms): 46 s on 16 vCPUs (Intel Xeon).", "melt, quench and vibrations of the glass with PET-MAD, 6 runs (125 atoms): 2,697 to 4,099 s each on 4 vCPUs (AMD EPYC).", "r²SCAN relaxation of the glass in our DFT code, 6 runs (125 atoms): 99 to 333 s each on 16 vCPUs (AMD EPYC, Intel Xeon).", "levels of the glass in our DFT code, once with HSE06 and twice with dielectric-dependent PBE0, 6 runs (125 atoms): 133 to 356 s each on 16 vCPUs (AMD EPYC, Intel Xeon).", "melt and quench of the insulator on the channel with PET-MAD, 10 runs (253 atoms): 707 to 1,583 s each on 16 vCPUs (Intel Xeon).", "r²SCAN relaxation of the stack in our DFT code, 10 runs (253 atoms): 194 to 697 s each on 16 vCPUs (Intel Xeon)."]}